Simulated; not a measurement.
{"series": "Core levels after adsorption of SiMe3(OH) on hydroxylated amorphous oxides", "what_changes": "the oxide", "about": "These values are gathered from the members' own records, and the series may have further members that aren't given here. A pair of members is compared in the methods that have both. The methods disagree on it if two put it in opposite orders, each by more than any stated margin, and it's otherwise too close to tell if one is within that margin. Signs are counted likewise. A percentage is null where the mean size is within the margin. Agreement between methods doesn't show that they're right.", "quantities": [{"quantity": "Si 2p3/2 binding energy from the clean face's vacuum level, in eV", "methods_and_checks": ["Plane-wave PAW DFT in VASP 6.6.1, as the difference of total energies with and without a core hole, corrected on a surface for the hole's periodic images. Each functional takes the same structure, which r²SCAN+rVV10 in our DFT code relaxed, mostly from a learned potential's proposal. Each element's binding energies are tied to one measured line, so the functionals' agreement on their size shows little, and it's their changes between members that test them. The runs have a frozen core, and on our test molecules r²SCAN's 2p shifts of Al, Si, P and S were on average 6 to 7% larger than all-electron PySCF's, by up to 0.6 eV, and some metals' were off by as large a share or more. A small shift whose initial- and final-state parts nearly cancel can be off by a larger one. A member with unlike atoms of an element gives the sort that its note names. Unless the quantity names an element, that atom can be of another element from one member to the next, as the one that binds comes first. Outside metals each face has its own zero, its vacuum level, so a change of binding energy between faces includes that of their potentials, and spectra wouldn't show it as it stands. Members can differ in their site and coverage, and their own records have the known errors."], "members": [{"member": "amorphous Al₂O₃ with 7.2 OH per nm²", "note": "2p3/2 of Si in SiMe3(OH), bonded to O and 3 C; its sort is unchecked against measurements", "r²SCAN": 107.09, "HSE06": 107.15, "PBEsol": 107.0}, {"member": "amorphous SiO₂ with 4.1 OH per nm²", "note": "2p3/2 of Si in SiMe3(OH) (which has no bond to the surface), bonded to O and 3 C; its sort is unchecked against measurements", "r²SCAN": 106.19, "HSE06": 106.21, "PBEsol": 106.12}, {"member": "amorphous HfO₂ with 6.7 OH per nm²", "note": "2p3/2 of Si in SiMe3(OH), bonded to O and 3 C; its sort is unchecked against measurements", "r²SCAN": 105.77, "HSE06": 105.82, "PBEsol": 105.67}], "agreement": {"margin": 0.1, "all methods": {"on_each_member's_sign": {"agree": 3, "disagree": 0}, "on_each_pair's_order": {"agree": 3, "disagree": 0}}, "HSE06 against r²SCAN": {"on_each_member's_sign": {"agree": 3, "disagree": 0}, "on_each_pair's_order": {"agree": 3, "disagree": 0}, "mean_difference": 0.0433, "mean_absolute_difference_as_percent_of_the_mean_size": 0.0, "mean_absolute_difference_in_changes_between_members_as_percent_of_their_mean_size": 3.0}, "PBEsol against r²SCAN": {"on_each_member's_sign": {"agree": 3, "disagree": 0}, "on_each_pair's_order": {"agree": 3, "disagree": 0}, "mean_difference": -0.0867, "mean_absolute_difference_as_percent_of_the_mean_size": 0.1, "mean_absolute_difference_in_changes_between_members_as_percent_of_their_mean_size": 2.3}}}, {"quantity": "shift from free SiMe3(OH)'s Si bonded to O and 3 C, in eV", "methods_and_checks": ["Plane-wave PAW DFT in VASP 6.6.1, as the difference of total energies with and without a core hole, corrected on a surface for the hole's periodic images. Each functional takes the same structure, which r²SCAN+rVV10 in our DFT code relaxed, mostly from a learned potential's proposal. Each element's binding energies are tied to one measured line, so the functionals' agreement on their size shows little, and it's their changes between members that test them. The runs have a frozen core, and on our test molecules r²SCAN's 2p shifts of Al, Si, P and S were on average 6 to 7% larger than all-electron PySCF's, by up to 0.6 eV, and some metals' were off by as large a share or more. A small shift whose initial- and final-state parts nearly cancel can be off by a larger one. A member with unlike atoms of an element gives the sort that its note names. Unless the quantity names an element, that atom can be of another element from one member to the next, as the one that binds comes first. Outside metals each face has its own zero, its vacuum level, so a change of binding energy between faces includes that of their potentials, and spectra wouldn't show it as it stands. Members can differ in their site and coverage, and their own records have the known errors."], "members": [{"member": "amorphous Al₂O₃ with 7.2 OH per nm²", "note": "2p3/2 of Si in SiMe3(OH), bonded to O and 3 C; counted from free SiMe3(OH)'s Si bonded to O and 3 C; its sort is unchecked against measurements", "r²SCAN": 0.62, "HSE06": 0.65, "PBEsol": 0.54}, {"member": "amorphous SiO₂ with 4.1 OH per nm²", "note": "2p3/2 of Si in SiMe3(OH) (which has no bond to the surface), bonded to O and 3 C; counted from free SiMe3(OH)'s Si bonded to O and 3 C; its sort is unchecked against measurements", "r²SCAN": -0.28, "HSE06": -0.29, "PBEsol": -0.34}, {"member": "amorphous HfO₂ with 6.7 OH per nm²", "note": "2p3/2 of Si in SiMe3(OH), bonded to O and 3 C; counted from free SiMe3(OH)'s Si bonded to O and 3 C; its sort is unchecked against measurements", "r²SCAN": -0.7, "HSE06": -0.68, "PBEsol": -0.79}], "agreement": {"margin": 0.1, "all methods": {"on_each_member's_sign": {"agree": 3, "disagree": 0}, "on_each_pair's_order": {"agree": 3, "disagree": 0}}, "HSE06 against r²SCAN": {"on_each_member's_sign": {"agree": 3, "disagree": 0}, "on_each_pair's_order": {"agree": 3, "disagree": 0}, "mean_difference": 0.0133, "mean_absolute_difference_as_percent_of_the_mean_size": 3.7, "mean_absolute_difference_in_changes_between_members_as_percent_of_their_mean_size": 3.0}, "PBEsol against r²SCAN": {"on_each_member's_sign": {"agree": 3, "disagree": 0}, "on_each_pair's_order": {"agree": 3, "disagree": 0}, "mean_difference": -0.0767, "mean_absolute_difference_as_percent_of_the_mean_size": 14.4, "mean_absolute_difference_in_changes_between_members_as_percent_of_their_mean_size": 2.3}}}, {"quantity": "O 1s binding energy from the clean face's vacuum level, in eV", "methods_and_checks": ["Plane-wave PAW DFT in VASP 6.6.1, as the difference of total energies with and without a core hole, corrected on a surface for the hole's periodic images. Each functional takes the same structure, which r²SCAN+rVV10 in our DFT code relaxed, mostly from a learned potential's proposal. Each element's binding energies are tied to one measured line, so the functionals' agreement on their size shows little, and it's their changes between members that test them. The runs have a frozen core, and on our test molecules r²SCAN's 2p shifts of Al, Si, P and S were on average 6 to 7% larger than all-electron PySCF's, by up to 0.6 eV, and some metals' were off by as large a share or more. A small shift whose initial- and final-state parts nearly cancel can be off by a larger one. A member with unlike atoms of an element gives the sort that its note names. Unless the quantity names an element, that atom can be of another element from one member to the next, as the one that binds comes first. Outside metals each face has its own zero, its vacuum level, so a change of binding energy between faces includes that of their potentials, and spectra wouldn't show it as it stands. Members can differ in their site and coverage, and their own records have the known errors."], "members": [{"member": "amorphous Al₂O₃ with 7.2 OH per nm²", "note": "1s of O in SiMe3(OH), bonded to H and Si, and to Al of the surface; its sort is unchecked against measurements", "r²SCAN": 539.08, "HSE06": 539.05, "PBEsol": 538.98}, {"member": "amorphous SiO₂ with 4.1 OH per nm²", "note": "1s of O in SiMe3(OH) (which has no bond to the surface), bonded to H and Si; its sort is unchecked against measurements", "r²SCAN": 537.8, "HSE06": 537.75, "PBEsol": 537.76}, {"member": "amorphous HfO₂ with 6.7 OH per nm²", "note": "1s of O in SiMe3(OH), bonded to H and Si, and to Hf of the surface; its sort is unchecked against measurements", "r²SCAN": 536.89, "HSE06": 536.87, "PBEsol": 536.82}], "agreement": {"margin": 0.1, "all methods": {"on_each_member's_sign": {"agree": 3, "disagree": 0}, "on_each_pair's_order": {"agree": 3, "disagree": 0}}, "HSE06 against r²SCAN": {"on_each_member's_sign": {"agree": 3, "disagree": 0}, "on_each_pair's_order": {"agree": 3, "disagree": 0}, "mean_difference": -0.0333, "mean_absolute_difference_as_percent_of_the_mean_size": 0.0, "mean_absolute_difference_in_changes_between_members_as_percent_of_their_mean_size": 1.4}, "PBEsol against r²SCAN": {"on_each_member's_sign": {"agree": 3, "disagree": 0}, "on_each_pair's_order": {"agree": 3, "disagree": 0}, "mean_difference": -0.07, "mean_absolute_difference_as_percent_of_the_mean_size": 0.0, "mean_absolute_difference_in_changes_between_members_as_percent_of_their_mean_size": 2.7}}}, {"quantity": "shift from free SiMe3(OH)'s O bonded to H and Si, in eV", "methods_and_checks": ["Plane-wave PAW DFT in VASP 6.6.1, as the difference of total energies with and without a core hole, corrected on a surface for the hole's periodic images. Each functional takes the same structure, which r²SCAN+rVV10 in our DFT code relaxed, mostly from a learned potential's proposal. Each element's binding energies are tied to one measured line, so the functionals' agreement on their size shows little, and it's their changes between members that test them. The runs have a frozen core, and on our test molecules r²SCAN's 2p shifts of Al, Si, P and S were on average 6 to 7% larger than all-electron PySCF's, by up to 0.6 eV, and some metals' were off by as large a share or more. A small shift whose initial- and final-state parts nearly cancel can be off by a larger one. A member with unlike atoms of an element gives the sort that its note names. Unless the quantity names an element, that atom can be of another element from one member to the next, as the one that binds comes first. Outside metals each face has its own zero, its vacuum level, so a change of binding energy between faces includes that of their potentials, and spectra wouldn't show it as it stands. Members can differ in their site and coverage, and their own records have the known errors."], "members": [{"member": "amorphous Al₂O₃ with 7.2 OH per nm²", "note": "1s of O in SiMe3(OH), bonded to H and Si, and to Al of the surface; counted from free SiMe3(OH)'s O bonded to H and Si; its sort is unchecked against measurements", "r²SCAN": 0.95, "HSE06": 0.97, "PBEsol": 0.84}, {"member": "amorphous SiO₂ with 4.1 OH per nm²", "note": "1s of O in SiMe3(OH) (which has no bond to the surface), bonded to H and Si; counted from free SiMe3(OH)'s O bonded to H and Si; its sort is unchecked against measurements", "r²SCAN": -0.33, "HSE06": -0.34, "PBEsol": -0.38}, {"member": "amorphous HfO₂ with 6.7 OH per nm²", "note": "1s of O in SiMe3(OH), bonded to H and Si, and to Hf of the surface; counted from free SiMe3(OH)'s O bonded to H and Si; its sort is unchecked against measurements", "r²SCAN": -1.24, "HSE06": -1.22, "PBEsol": -1.32}], "agreement": {"margin": 0.1, "all methods": {"on_each_member's_sign": {"agree": 3, "disagree": 0}, "on_each_pair's_order": {"agree": 3, "disagree": 0}}, "HSE06 against r²SCAN": {"on_each_member's_sign": {"agree": 3, "disagree": 0}, "on_each_pair's_order": {"agree": 3, "disagree": 0}, "mean_difference": 0.01, "mean_absolute_difference_as_percent_of_the_mean_size": 2.0, "mean_absolute_difference_in_changes_between_members_as_percent_of_their_mean_size": 1.4}, "PBEsol against r²SCAN": {"on_each_member's_sign": {"agree": 3, "disagree": 0}, "on_each_pair's_order": {"agree": 3, "disagree": 0}, "mean_difference": -0.08, "mean_absolute_difference_as_percent_of_the_mean_size": 9.5, "mean_absolute_difference_in_changes_between_members_as_percent_of_their_mean_size": 2.7}}}, {"quantity": "C 1s binding energy from the clean face's vacuum level, in eV", "methods_and_checks": ["Plane-wave PAW DFT in VASP 6.6.1, as the difference of total energies with and without a core hole, corrected on a surface for the hole's periodic images. Each functional takes the same structure, which r²SCAN+rVV10 in our DFT code relaxed, mostly from a learned potential's proposal. Each element's binding energies are tied to one measured line, so the functionals' agreement on their size shows little, and it's their changes between members that test them. The runs have a frozen core, and on our test molecules r²SCAN's 2p shifts of Al, Si, P and S were on average 6 to 7% larger than all-electron PySCF's, by up to 0.6 eV, and some metals' were off by as large a share or more. A small shift whose initial- and final-state parts nearly cancel can be off by a larger one. A member with unlike atoms of an element gives the sort that its note names. Unless the quantity names an element, that atom can be of another element from one member to the next, as the one that binds comes first. Outside metals each face has its own zero, its vacuum level, so a change of binding energy between faces includes that of their potentials, and spectra wouldn't show it as it stands. Members can differ in their site and coverage, and their own records have the known errors."], "members": [{"member": "amorphous Al₂O₃ with 7.2 OH per nm²", "note": "1s of C in SiMe3(OH), bonded to 3 H and Si; its sort is unchecked against measurements", "r²SCAN": 290.11, "HSE06": 290.17, "PBEsol": 290.1}, {"member": "amorphous SiO₂ with 4.1 OH per nm²", "note": "1s of C in SiMe3(OH) (which has no bond to the surface), bonded to 3 H and Si; its sort is unchecked against measurements", "r²SCAN": 289.42, "HSE06": 289.45, "PBEsol": 289.43}, {"member": "amorphous HfO₂ with 6.7 OH per nm²", "note": "1s of C in SiMe3(OH), bonded to 3 H and Si; its sort is unchecked against measurements", "r²SCAN": 288.83, "HSE06": 288.89, "PBEsol": 288.78}], "agreement": {"margin": 0.1, "all methods": {"on_each_member's_sign": {"agree": 3, "disagree": 0}, "on_each_pair's_order": {"agree": 3, "disagree": 0}}, "HSE06 against r²SCAN": {"on_each_member's_sign": {"agree": 3, "disagree": 0}, "on_each_pair's_order": {"agree": 3, "disagree": 0}, "mean_difference": 0.05, "mean_absolute_difference_as_percent_of_the_mean_size": 0.0, "mean_absolute_difference_in_changes_between_members_as_percent_of_their_mean_size": 2.3}, "PBEsol against r²SCAN": {"on_each_member's_sign": {"agree": 3, "disagree": 0}, "on_each_pair's_order": {"agree": 3, "disagree": 0}, "mean_difference": -0.0167, "mean_absolute_difference_as_percent_of_the_mean_size": 0.0, "mean_absolute_difference_in_changes_between_members_as_percent_of_their_mean_size": 4.7}}}, {"quantity": "shift from free SiMe3(OH)'s C bonded to 3 H and Si, in eV", "methods_and_checks": ["Plane-wave PAW DFT in VASP 6.6.1, as the difference of total energies with and without a core hole, corrected on a surface for the hole's periodic images. Each functional takes the same structure, which r²SCAN+rVV10 in our DFT code relaxed, mostly from a learned potential's proposal. Each element's binding energies are tied to one measured line, so the functionals' agreement on their size shows little, and it's their changes between members that test them. The runs have a frozen core, and on our test molecules r²SCAN's 2p shifts of Al, Si, P and S were on average 6 to 7% larger than all-electron PySCF's, by up to 0.6 eV, and some metals' were off by as large a share or more. A small shift whose initial- and final-state parts nearly cancel can be off by a larger one. A member with unlike atoms of an element gives the sort that its note names. Unless the quantity names an element, that atom can be of another element from one member to the next, as the one that binds comes first. Outside metals each face has its own zero, its vacuum level, so a change of binding energy between faces includes that of their potentials, and spectra wouldn't show it as it stands. Members can differ in their site and coverage, and their own records have the known errors."], "members": [{"member": "amorphous Al₂O₃ with 7.2 OH per nm²", "note": "1s of C in SiMe3(OH), bonded to 3 H and Si; counted from free SiMe3(OH)'s C bonded to 3 H and Si; its sort is unchecked against measurements", "r²SCAN": 0.25, "HSE06": 0.28, "PBEsol": 0.19}, {"member": "amorphous SiO₂ with 4.1 OH per nm²", "note": "1s of C in SiMe3(OH) (which has no bond to the surface), bonded to 3 H and Si; counted from free SiMe3(OH)'s C bonded to 3 H and Si; its sort is unchecked against measurements", "r²SCAN": -0.44, "HSE06": -0.44, "PBEsol": -0.48}, {"member": "amorphous HfO₂ with 6.7 OH per nm²", "note": "1s of C in SiMe3(OH), bonded to 3 H and Si; counted from free SiMe3(OH)'s C bonded to 3 H and Si; its sort is unchecked against measurements", "r²SCAN": -1.03, "HSE06": -1.0, "PBEsol": -1.13}], "agreement": {"margin": 0.1, "all methods": {"on_each_member's_sign": {"agree": 3, "disagree": 0}, "on_each_pair's_order": {"agree": 3, "disagree": 0}}, "HSE06 against r²SCAN": {"on_each_member's_sign": {"agree": 3, "disagree": 0}, "on_each_pair's_order": {"agree": 3, "disagree": 0}, "mean_difference": 0.02, "mean_absolute_difference_as_percent_of_the_mean_size": 3.5, "mean_absolute_difference_in_changes_between_members_as_percent_of_their_mean_size": 2.3}, "PBEsol against r²SCAN": {"on_each_member's_sign": {"agree": 3, "disagree": 0}, "on_each_pair's_order": {"agree": 3, "disagree": 0}, "mean_difference": -0.0667, "mean_absolute_difference_as_percent_of_the_mean_size": 11.6, "mean_absolute_difference_in_changes_between_members_as_percent_of_their_mean_size": 4.7}}}, {"quantity": "shift from the substrate's own line, of a surface atom that the species has changed, in eV", "methods_and_checks": ["Plane-wave PAW DFT in VASP 6.6.1, as the difference of total energies with and without a core hole, corrected on a surface for the hole's periodic images. Each functional takes the same structure, which r²SCAN+rVV10 in our DFT code relaxed, mostly from a learned potential's proposal. Each element's binding energies are tied to one measured line, so the functionals' agreement on their size shows little, and it's their changes between members that test them. The runs have a frozen core, and on our test molecules r²SCAN's 2p shifts of Al, Si, P and S were on average 6 to 7% larger than all-electron PySCF's, by up to 0.6 eV, and some metals' were off by as large a share or more. A small shift whose initial- and final-state parts nearly cancel can be off by a larger one. A member with unlike atoms of an element gives the sort that its note names. Unless the quantity names an element, that atom can be of another element from one member to the next, as the one that binds comes first. Outside metals each face has its own zero, its vacuum level, so a change of binding energy between faces includes that of their potentials, and spectra wouldn't show it as it stands. Members can differ in their site and coverage, and their own records have the known errors."], "members": [{"member": "amorphous Al₂O₃ with 7.2 OH per nm²", "note": "2p3/2 of surface Al bonded to 5 O, and to O of the species; its sort is unchecked against measurements", "r²SCAN": 0.79, "HSE06": 0.8, "PBEsol": 0.74}, {"member": "amorphous HfO₂ with 6.7 OH per nm²", "note": "4f7/2 of surface Hf bonded to 6 O, and to O of the species; its sort is unchecked against measurements", "r²SCAN": 0.45, "HSE06": 0.47, "PBEsol": 0.4}], "agreement": {"margin": 0.1, "all methods": {"on_each_member's_sign": {"agree": 2, "disagree": 0}, "on_each_pair's_order": {"agree": 1, "disagree": 0}}, "HSE06 against r²SCAN": {"on_each_member's_sign": {"agree": 2, "disagree": 0}, "on_each_pair's_order": {"agree": 1, "disagree": 0}, "mean_difference": 0.015, "mean_absolute_difference_as_percent_of_the_mean_size": 2.4, "mean_absolute_difference_in_changes_between_members_as_percent_of_their_mean_size": 2.9}, "PBEsol against r²SCAN": {"on_each_member's_sign": {"agree": 2, "disagree": 0}, "on_each_pair's_order": {"agree": 1, "disagree": 0}, "mean_difference": -0.05, "mean_absolute_difference_as_percent_of_the_mean_size": 8.1, "mean_absolute_difference_in_changes_between_members_as_percent_of_their_mean_size": 0.0}}}]}